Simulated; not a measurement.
{"formula": "KHg5Cl11", "space_group": "C2/m", "property": "effective masses", "method": {"name": "r²SCAN+rVV10 without spin–orbit coupling or phonons, as the bare bands' conductivity masses, averaged over each edge's carriers at 300 K", "program": "The DFT code and BoltzTraP2 26.3.1", "known_error": "We have no test on bands as narrow as its holes', whose masses depend strongly on the functional, and whose real carriers often hop as small polarons, while in our tests the electrons' masses of 12 semiconductors were 8% off HSE06's."}, "notes": ["A carrier's mass is the harmonic mean over directions.", "The distance to the next band is the least at one k-point, among the states within 0.1 eV of the edge.", "Spin–orbit coupling on its heavy atoms can change the masses markedly.", "Coordinates of k are in the reciprocal axes of the conventional cell.", "The remaining notes are on the crystal's structure and ground state.", "The gap of a halide in r²SCAN+rVV10 is typically 25 to 35% too narrow, by our tests."], "values": {"electron_mass_mₑ": 0.48, "electron_masses_by_direction_mₑ": {"at 2° from the normal to the ab plane": 0.29, "along b": 0.66, "at 2° from a": 0.76}, "electron_density_of_states_mass_mₑ": 0.51, "effective_density_of_conduction_states_at_300_K_per_cm3": 9.2e+18, "conduction_bottom_at": "Γ", "distance_to_the_next_conduction_band_eV": 1.01, "hole_mass_mₑ": 3.9, "hole_masses_by_direction_mₑ": {"along b": 2.1, "at 6° from a": 5.0, "at 6° from the normal to the ab plane": 10}, "hole_density_of_states_mass_mₑ": 8.2, "effective_density_of_valence_states_at_300_K_per_cm3": 5.9e+20, "valence_top_at": "zone-boundary point k = (0, 1, 0)", "distance_to_the_next_valence_band_eV": 0.01}, "structure": {"cell": {"a": 11.513, "b": 13.869, "c": 6.423, "beta": 117.82}, "sites": [["K", "2a", 0, 0, 0], ["Hg", "2b", 0, 0.5, 0], ["Hg", "8j", 0.1854, 0.1703, 0.6872], ["Cl", "2c", 0, 0, 0.5], ["Cl", "4i", 0.3494, 0, 0.6031], ["Cl", "8j", 0.0764, 0.2216, 0.2938], ["Cl", "8j", 0.2079, 0.3771, 0.9185]], "relaxed_in": "r²SCAN+rVV10", "starting_structure": "a calculated one from the Materials Project"}, "ground_state": {"method": "r²SCAN+rVV10", "program": "dft", "energy_above_hull_meV_per_atom": 0, "magnetic_order": "none"}, "run_times": {"this_property": ["r²SCAN+rVV10 single point with band energies, 6 runs (17 atoms, 24 k-points): from 11 s (bands at 16 k-points) to 43 s (bands at 320 k-points) on 16 vCPUs (Intel Xeon), summing to 2.7 min.", "BoltzTraP2, band interpolation and Boltzmann transport (17 atoms, 8 bands, 572 irreducible k-points): 24 s on 4 vCPUs (AMD EPYC).", "Together these used 45 vCPU-minutes."]}}